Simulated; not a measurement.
{"formula": "Pd2NiGa", "space_group": "Fmmm", "property": "magnetocrystalline anisotropy and orbital moments", "method": {"name": "r²SCAN with spin–orbit coupling, in the projected form, by second variation, summed by tetrahedra", "program": "dft", "known_error": "On 20 ferromagnetic metals in our tests, given their measured structures and orders, it had the measured easy direction for 16 and the anisotropy constant within a factor of two for 10, but another order can reverse its sign. r²SCAN has no unique form for spins that can tilt. On 60 random magnets with small cells, in the DFT code but with smearing, older PAW data and coarser k-meshes, the spin–orbit part in its multicollinear form, which we trust less, differed from the projected form's by a median of 21%, and had the other sign for 6. In the projected form, second variation came within 10% of self-consistent runs for 56 of the 58 of those that had both."}, "notes": ["In the calculated order, spins are opposed in all of the Ni–Ni pairs at 3.38 Å and in none at 3.51 Å. The real crystal's pattern can be another.", "The anisotropy is for 0 K, and includes the dipolar energy. We haven't tested the orbital moments against measurements.", "An element's sites are numbered as they come in the structure.", "The remaining notes are on the crystal's structure and ground state.", "r²SCAN can give a metal moments that are too large, or that the real one lacks, and can choose the wrong order."], "caution": "Some of these results are doubtful; see the notes after them.", "structure": {"cell": {"a": 6.947, "b": 7.797, "c": 7.978}, "sites": [["Pd", "8f", 0.25, 0.25, 0.25], ["Pd", "8g", 0.2048, 0, 0], ["Ni", "8h", 0, 0.2831, 0], ["Ga", "8i", 0, 0, 0.2727]], "relaxed_in": "r²SCAN", "starting_structure": "a calculated one from the Alexandria database"}, "values": {"anisotropy_constant_MJ_per_m3": 0.11, "anisotropy_energy_meV_per_magnetic_atom": 0.038, "easy_axis": "c", "hard_axis": "a", "direction_is_clear_of_the_k_point_error": true, "orbital_moments_μB": {"spins along c": {"Pd1": 0.003, "Ni": 0.07}, "spins along b": {"Pd1": 0.003, "Ni": 0.049}}}, "ground_state": {"method": "r²SCAN", "program": "dft", "energy_above_hull_meV_per_atom": 94, "magnetic_order": "antiferromagnetic", "kind_of_order_is_decided_in_this_method": false}, "notes_on_the_results": {"notes": ["Spin–orbit coupling is added to the collinear state by second variation. In r²SCAN the spin moments within atomic spheres are Pd1 ±0.05, Ni ±0.62 μB.", "The easiest direction is c. Spins along b cost 0.0379 meV per magnetic atom more, and along a, the hardest, 0.0673. The barrier between the first two is K = 0.113 MJ/m³, to within about 0.028 from the k-points and how they are summed.", "In meV per magnetic atom, the energy along b less that along c is made of +0.054 from spin–orbit coupling in second variation with smearing, −0.019 from removing the smearing and +0.003 from the dipolar fields between the atoms (without a sample's shape). Half the change in each element's spin–orbit energy is Pd +0.179, Ni −0.132, Ga +0.005. That splits what two elements cause together equally between them, and would add up to the first part if second order were exact.", "Orbital moments are means over a site's atoms, projected on orthogonalised (Löwdin) atomic orbitals, in second variation, and positive where parallel to the atom's spin.", "The elements' parts nearly cancel, so second variation may be far off a self-consistent result.", "The dipolar part is summed over the spin density of the run without spin–orbit coupling. It leaves out each atom's field on itself, taking an atom to be all the points that lie nearest to it.", "In its projected form, r²SCAN sees the spin density only along the direction that is being tested, so a tilt of the spins away from that direction has no exchange field.", "The finest k-mesh has 1,960 points. The directions' energies are summed on it by tetrahedra, which have no smearing but converge more slowly with the k-mesh. The density, the spin and orbital moments and the elements' shares have a Gaussian smearing of 0.1 eV. The PAW data and the cutoff, of 528 eV, are the defaults of the DFT code.", "The remaining notes are on the crystal's structure and ground state.", "The magnetic order is undecided, since the lowest states are too close to rank with confidence."]}, "run_times": {"this_property": ["r²SCAN single point (16 atoms, 245 k-points, spin-polarised): 47 s on 8 vCPUs (Intel Xeon).", "NumPy and SciPy, dipolar sum over the spin density: 7 s on 8 vCPUs (Intel Xeon).", "r²SCAN single point with force-theorem magnetic anisotropy, continued from the converged state (16 atoms, 245 k-points, 1,960-point k-mesh for the non-self-consistent bands, spin-polarised): 7.3 min on 8 vCPUs (Intel Xeon).", "Together these used 65 vCPU-minutes."]}}